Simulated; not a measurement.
{"formula": "Cs2ZnGe3Se8", "space_group": "P2_12_12_1", "property": "the band gap in LAK, TASK, mTASK or HLE17, semilocal stand-ins for a hybrid", "method": {"name": "a meta-GGA made for gaps, starting from the crystal as relaxed in r²SCAN+rVV10", "program": "VASP 6.6.1", "settings": {"functional": "mTASK"}, "run_in": "mTASK", "in_general": "Each meta-GGA is self-consistent on the ground state's structure and magnetic order, without spin–orbit coupling. Against measured gaps, our mean signed errors for s–p semiconductors and for insulators over 4.5 eV were: TASK +0.1 and −0.5 eV, mTASK +0.4 and +0.5, LAK −0.2 and −2.4, HLE17 −0.3 and −1.7, and r²SCAN −0.6 and −2.5. All were low for oxides with empty d shells, and TASK averaged −0.7 in oxides and fluorides. VASP gives the levels, and our own scripts find the band edges. Any check in GPAW calls Libxc through a wrapper of our own for LAK and HLE17, and makes some of its PAW files afresh."}, "structure": {"cell": {"a": 7.578, "b": 12.493, "c": 17.674}, "sites": [["Cs", "4a", 0.2462, 0.1837, 0.3488], ["Cs", "4a", 0.2475, 0.1213, 0.9472], ["Zn", "4a", 0.0094, 0.9985, 0.6522], ["Ge", "4a", 0.009, 0.5196, 0.3474], ["Ge", "4a", 0.2368, 0.5519, 0.6782], ["Ge", "4a", 0.2373, 0.5622, 0.017], ["Se", "4a", 0.0037, 0.8947, 0.0478], ["Se", "4a", 0.0062, 0.902, 0.2612], ["Se", "4a", 0.0157, 0.115, 0.7647], ["Se", "4a", 0.0201, 0.1176, 0.5406], ["Se", "4a", 0.2374, 0.3662, 0.6422], ["Se", "4a", 0.2406, 0.1282, 0.1505], ["Se", "4a", 0.2402, 0.374, 0.8444], ["Se", "4a", 0.2401, 0.3766, 0.0521]], "relaxed_in": "r²SCAN+rVV10", "starting_structure": "a measured one from the Crystallography Open Database"}, "values": {"band_gap_in_mTASK_in_eV": 2.52, "excess_of_the_least_direct_gap_over_the_band_gap_in_mTASK_in_eV": 0}, "notes_on_the_results": {"notes": ["Band gap in mTASK, by VASP, on the structure that r²SCAN+rVV10 gave: 2.52 eV, direct, at a point near k = (0, 0.22, 0). Here k is in the reciprocal axes of the conventional cell.", "Band gap in r²SCAN+rVV10 itself, by our DFT code in the ground state: 1.71 eV, direct, at a point near k = (0, 0.17, 0)."]}, "run_times": {"this_calculation": ["VASP, mTASK ground state and band-edge search (56 atoms, 8 k-points): 85 min on 60 vCPUs (AMD EPYC)."]}}